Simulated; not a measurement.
{"formula": "Na3MnSb2Se6", "space_group": "C2/m", "property": "Mössbauer parameters", "of": {"nucleus": "121Sb"}, "method": {"name": "r²SCAN", "program": "dft", "known_error": "In our tests its isomer shifts missed 16 measured ones by 0.5 mm/s on average, and its quadrupole couplings missed 83 measured ones of various elements, three of them Sb's, by 10% in the median."}, "notes": ["The parameters are for atoms at rest. Velocities are for the γ ray of 37.13 keV. The coupling is eQVzz, for the ground level's tabulated quadrupole moment Q of −543 mb (Stone, IAEA, INDC(NDS)-0833, 2021).", "The hyperfine field rests on the calculated magnetic order, leaves out its orbital and dipolar parts, and isn't given as a value. At Sb in Pd₂MnSb it was 15% too large (Phys. Rev. C 13, OSTI 7362589).", "The isomer shift is against InSb, from the density at the nucleus by a straight line that is fitted to the measured shifts of 16 sites. In our tests that line put InSb itself at +0.47 mm/s, and not at zero. How well it ranks similar crystals hasn't been tested.", "Spin–orbit coupling is left out, which can move the gradients at and beside Sb. In our tests it moved some heavy elements' by next to nothing, and Bi's in Bi₂Se₃ by over half.", "The gradients are those of the magnetic state, whose order, uneven filling of the orbitals or slight distortion can give a site a gradient or an asymmetry that the structure's symmetry forbids.", "The remaining notes are on the crystal's structure and ground state.", "Without a U, r²SCAN can turn an insulating sulfide or selenide with moments into a metal, as r²SCAN did GaV₄S₈ in our tests, though most such metals had no gap in HSE06 either.", "r²SCAN can give a metal moments that are too large, or that the real one lacks, and can choose the wrong order."], "caution": "The crystal's structure or ground state is in some doubt; see the notes after the results.", "structure": {"cell": {"a": 6.95, "b": 12.036, "c": 7.361, "beta": 108.39}, "sites": [["Na", "2a", 0, 0, 0], ["Na", "4g", 0, 0.3255, 0], ["Mn", "2d", 0, 0.5, 0.5], ["Sb", "4h", 0, 0.1658, 0.5], ["Se", "4i", 0.254, 0, 0.7272], ["Se", "8j", 0.2349, 0.3394, 0.7235]], "relaxed_in": "r²SCAN", "starting_structure": "a calculated one from the Alexandria database"}, "values": {"sites": {"Sb": {"isomer_shift_mm_per_s": -6.63, "quadrupole_coupling_mm_per_s": -0.28, "Vzz_1e21_V_per_m2": 0.63, "asymmetry": 0.25, "Vzz_axis": "at 50° to its shortest bond (to Se)", "contact_hyperfine_field_T": null}}}, "ground_state": {"method": "r²SCAN", "program": "dft", "energy_above_hull_meV_per_atom": 35, "magnetic_order": "ferromagnetic", "kind_of_order_is_decided_in_this_method": false}, "notes_on_the_results": {"notes": ["At Sb the calculation gives a contact hyperfine field of −115.8 T, counted as positive along the crystal's net spin moment.", "By Löwdin's projections, Sb's valence shell holds 1.87 s and 2.41 p electrons, of which the p orbital along the axis of Vzz holds 0.81 electrons, and the two across it 0.80 each on average. These counts move charge from anions to cations, so they compare only between sites with like neighbours, and to about 0.03 electron. In our tests an imbalance of under 0.2 electron followed the gradient poorly. In a few test crystals an s electron was worth about −19 mm/s of shift, and a p electron +1.", "The remaining notes are on the crystal's structure and ground state.", "The magnetic order is undecided, since the lowest states are too close to rank with confidence.", "The ground state's Fermi level lies about 0.3 eV below a gap of about 1.4 eV, with 1 hole between them for every 12 atoms."]}, "run_times": {"this_property": ["r²SCAN single point with electric field gradients, 2 runs (12 atoms, spin-polarised): 74 s (288 k-points) and 5.0 min (9×9×9 k-mesh) on 16 vCPUs (Intel Xeon).", "r²SCAN single point (12 atoms, 288 k-points, spin-polarised): 88 s on 16 vCPUs (Intel Xeon).", "Together these used 2.0 vCPU-hours."]}}